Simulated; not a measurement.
{"formula": "Rb2PdMoS4", "space_group": "Fddd", "property": "refractive index and optical absorption", "method": {"name": "r²SCAN+rVV10 by independent particles, moved to HSE06's gap, without excitons, local fields, phonons or spin–orbit coupling", "program": "dft", "known_error": "In our tests on 54 crystals with direct gaps over 1.2 eV, it missed the refractive index measured below the gap by 3% on average, while Abbe numbers were about a quarter too high, and absorption near the edge was often only half the measured."}, "notes": ["The onsets share the error of HSE06's gap. In our tests on nine compounds of Pd, Pt or Ir without moments, none an oxide, fluoride or chloride, HSE06 missed the measured gap by 0.3 eV on average, either way.", "Coordinates of k are in the reciprocal axes of the conventional cell."], "caution": "Some of these results are doubtful; see the notes after them.", "values": {"refractive_index_at_long_wavelengths": 2.57, "electronic_permittivity": 6.61, "refractive_index_at_589_nm": 2.91, "refractive_index_at_589_nm_by_polarisation": {"along a": 3.56, "along b": 2.4, "along c": 2.8}, "birefringence_at_long_wavelengths": 0.421, "birefringence_at_589_nm": 1.163, "abbe_number": null, "onset_of_direct_absorption_at_1_per_μm_eV": 1.58, "onset_above_band_gap_eV": 0.27, "onset_of_direct_absorption_at_10_per_μm_eV": 1.7, "direct_absorption_at_589_nm_per_μm": 18, "efficiency_of_an_ideal_solar_cell_0.5_μm_thick_by_direct_absorption_percent": 24.0}, "structure": {"origin_choice": 2, "cell": {"a": 5.571, "b": 13.286, "c": 23.217}, "sites": [["Rb", "16g", 0.125, 0.125, 0.3016], ["Pd", "8a", 0.125, 0.125, 0.125], ["Mo", "8b", 0.125, 0.125, 0.625], ["S", "32h", 0.0999, 0.275, 0.8194]], "relaxed_in": "r²SCAN+rVV10", "starting_structure": "a calculated one from the Alexandria database"}, "ground_state": {"method": "r²SCAN+rVV10", "program": "dft", "energy_above_hull_meV_per_atom": 24, "magnetic_order": "none"}, "notes_on_the_results": {"notes": ["Every transition is moved up by 0.59 eV, which makes the least direct gap 1.58 eV, as in HSE06. The band gap in HSE06 is 1.31 eV, and without phonons nothing is absorbed between the two.", "The transition across r²SCAN+rVV10's least direct gap, at a point near k = (0.46, 0.01, 0.02), is weak: its Kane energy 2|p|²/m is 0.17 eV, as a mean over polarisations (0.00 along a, 0.50 along b and 0.00 along c). The first transition at that point whose mean Kane energy is 1 eV or more lies 3.03 eV higher.", "The polarisations' onsets lie close together: their spread, from where one reaches 1 per μm to where all do, is 0.08 eV.", "Up to 9 eV, the mean ε₂, smoothed by 0.1 eV, has 5 peaks, of which the lowest in energy and the most prominent are 3.6 at 2.1 eV, 6.3 at 3.3 eV, 5.1 at 4.1 eV and 6.5 at 6.2 eV.", "Light of 589 nm lies above the direct gap, so the index there is the real part of a complex one, which we haven't tested and which can change fast with the wavelength. The mean index rises by 0.0027 from 656 to 486 nm, for an Abbe number of 687.6, which doesn't count, since the crystal absorbs at or near those wavelengths.", "Sunlight (AM1.5G) offers 35.6 mA/cm² above the band gap of 1.31 eV, of which a film 500 nm thick on a mirror, with no reflection at its front, absorbs 25.9 by direct transitions. With only the radiative loss of a perfect absorber with that gap, a film's efficiency would be 24.0%.", "The remaining notes are on the crystal's structure and ground state.", "At its size, the gap in r²SCAN+rVV10 is typically 20 to 40% too narrow, by our tests, and can be under half the real one."]}, "run_times": {"this_property": ["HSE06 single point with band energies (16 atoms, 40 k-points, bands at 2 k-points): 26 s on 32 vCPUs (Intel Xeon).", "r²SCAN+rVV10 single point with independent-particle optics (16 atoms, 80 k-points, 40-point k-mesh for the optics, 171 bands, k·p interpolation between the k-points): 2.0 min on 4 vCPUs (Intel Xeon).", "r²SCAN+rVV10 single point with independent-particle optics (16 atoms, 80 k-points, 1 k-point for the optics, 45 empty bands): 81 s on 4 vCPUs (Intel Xeon).", "Together these used 27 vCPU-minutes."]}}